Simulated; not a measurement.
{"formula": "NiSc7Br12", "space_group": "R-3", "property": "surface energy and band edges", "of": {"face": "(3 1 -4 2)", "termination": "Sc, with NiSc5Br12 at 0.28 Å beneath it as cut"}, "method": {"name": "r²SCAN+rVV10 on a slab, with HSE06 for the band edges that are marked so", "program": "dft", "known_error": "Magnets with a gap are untested, and on ten faces of other crystals ionisation energies were on average 0.8 eV too low in r²SCAN and 0.4 eV off in HSE06, and up to 1.7 and 1.1 too low."}, "notes": ["The slab was started in the crystal's magnetic order, and no other was tried at the face.", "The band edges are the crystal's own, and leave out the face's states in the gap.", "The moments are sizes, for each element's outermost atoms, however deep those lie. Each is within a sphere whose radius is about 0.4 of its atom's shortest bond, so a change in that bond at the face changes the value by that alone.", "The cut breaks 6.3 Sc–Br (2.71 to 2.91 Å) and 1.0 Ni–Sc (2.43 Å) bonds per nm², for the two new faces together.", "The slab's atoms weren't shaken in DFT, so any distortion that orders the orbitals at the face may have been missed. In our tests with a U on six faces whose ions have a choice of orbitals, shaking lowered two surface energies, by 12 and 23%.", "The slab is bare and stoichiometric. A learned potential (PET-OMat) chose its cut and starting positions, from which r²SCAN+rVV10 relaxed it, with its middle held. A reconstruction may have been missed.", "The remaining notes are on the crystal's structure and ground state.", "Without a U, the gap in r²SCAN+rVV10 of a compound with moments on an open d shell can be several times too narrow.", "r²SCAN+rVV10 can choose the wrong magnetic order, or give one to a crystal that really has none."], "caution": "Some of these results are doubtful; see the notes after them.", "structure": {"cell": {"a": 13.79, "c": 9.422}, "sites": [["Ni", "3a", 0, 0, 0], ["Sc", "3b", 0, 0, 0.5], ["Sc", "18f", 0.0451, 0.1616, 0.8521], ["Br", "18f", 0.0213, 0.5861, 0.6607], ["Br", "18f", 0.0518, 0.1815, 0.3364]], "relaxed_in": "r²SCAN+rVV10", "starting_structure": "a calculated one from the Materials Project", "slab": {"atoms": 120, "thickness_A": 16.3, "surface_cell": {"a": 8.56, "b": 22.36, "gamma": 85.8}}}, "values": {"surface_energy_J_per_m2": 0.54, "ionisation_energy_eV": 3.7, "electron_affinity_eV": 3.43, "ionisation_energy_hse06_eV": 4.02, "electron_affinity_hse06_eV": 3.07, "gap_at_face_eV": 0.13, "filled_surface_states_above_valence_top_eV": 0.14, "tensile_surface_stress_averaged_over_directions_N_per_m": 0.5, "outer_atoms_move_out_from_slab_middle_A": {"Sc": -0.36}, "moment_within_spheres_of_topmost_atoms_μB": {"Sc": 0.29}, "their_moment_within_spheres_in_the_crystal_μB": {"Sc": 0.02}}, "ground_state": {"method": "r²SCAN+rVV10", "program": "dft", "energy_above_hull_meV_per_atom": 0, "magnetic_order": "ferromagnetic", "kind_of_order_is_decided_in_this_method": false}, "notes_on_the_results": {"notes": ["Relaxing moves Br atoms by up to 1.0 Å, so the values are of a face that has rearranged, and may no longer end as it was cut.", "HSE06 was run on a mesh that is coarse for a slab with no gap, so its band edges are less sure.", "Another cut of this face, which the learned potential puts about as low or lower, wasn't calculated to the end or failed a check.", "The remaining notes are on the crystal's structure and ground state.", "The magnetic order is undecided, since the lowest states are too close to rank with confidence. The spins lie 8.6 Å or more apart and hardly couple, so they would be paramagnetic at all but the lowest temperatures."]}, "run_times": {"this_property": ["The learned potential PET-OMat, first guess at the structure, which DFT may not use (20 atoms): 10 s on 4 vCPUs (AMD EPYC).", "The learned potential PET-OMat, screening and relaxations of candidate slabs, 4 runs: from 56 s (at most 96 atoms, 1 face) to 5.9 min (at most 96 atoms, 13 faces) on 16 vCPUs (AMD EPYC), summing to 13 min.", "r²SCAN+rVV10 relaxation in a fixed cell, 6 runs (spin-polarised, cell with vacuum): from 65 s (40 atoms, 9 k-points, 4 steps) to 5.9 min (80 atoms, 10 k-points, 6 steps) on 16 vCPUs (AMD EPYC), summing to 16 min.", "r²SCAN+rVV10 relaxation in a fixed cell (120 atoms, 10 k-points, spin-polarised, cell with vacuum, 5 steps): 5.8 min on 32 vCPUs (AMD EPYC).", "r²SCAN+rVV10 single point, 14 runs (spin-polarised): from 14 s (20 atoms, 81 k-points) to 19 min (120 atoms, 8 k-points, cell with vacuum) on 16 vCPUs, summing to 52 min.", "r²SCAN+rVV10 single point (120 atoms, 21 k-points, spin-polarised, cell with vacuum): 32 min on 32 vCPUs (Intel Xeon).", "r²SCAN+rVV10 single point with band energies, 5 runs (spin-polarised): from 11 s (20 atoms, 3×3×3 k-mesh, bands at 1 k-point) to 12 min (120 atoms, 21 k-points, bands at 11 k-points, cell with vacuum) on 16 vCPUs (AMD EPYC), summing to 20 min.", "HSE06 single point with band energies (20 atoms, 3×3×3 k-mesh, bands at 3 k-points, spin-polarised): 96 s on 16 vCPUs (AMD EPYC).", "PBEsol+U single point (20 atoms, 2×2×2 k-mesh, spin-polarised): 23 s on 4 vCPUs (AMD EPYC).", "HSE06 single point (20 atoms, 3×3×3 k-mesh, spin-polarised): 4.5 min on 16 vCPUs (AMD EPYC).", "HSE06 single point, 3 runs (spin-polarised, cell with vacuum): from 2.7 min (40 atoms, 4 k-points) to 13 min (80 atoms, 3 k-points) on 16 vCPUs (AMD EPYC), summing to 28 min.", "Together these used 56 vCPU-hours.", "These runs were for 4 cuts of its faces together."]}}